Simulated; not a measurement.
{"what": "the Si 2p and O 1s XPS lines at a defect", "defect": "interstitial H", "place": "2.2 Å into the Si from interface 1, Si(110) under SiO₂", "stack": "SiO₂ on Si(110)", "series": ["XPS lines: interstitial H in a stack of SiO₂ on Si(110), by its depth at interface 1, Si(110) under SiO₂"], "model": "The clean cell has 231 atoms and is 10.9 × 11.5 Å in the plane. It repeats 19 Å of Si and 12 Å of amorphous SiO₂, with no vacuum. In the plane the Si has r²SCAN's lattice constant (a = 5.444 Å). The film is one small, fully bonded network of about 2.3 g/cm³, which stands in for the glass. The channel's atoms with one, two and three bonds to O number 10, 1 and 0 at interface 1, and 10, 0 and 0 at interface 2. The cell is one of 48 networks that were annealed by switching bonds under a model of springs, with six H atoms on chosen sorts of site. The learned potential PET-MAD relaxed the lowest, and r²SCAN chose among eight for a low energy, a clean gap, a small field in the channel and a usual density. The cell was aged until 47 anneals and pushes with PET-MAD proposed nothing that r²SCAN put 0.01 eV lower. r²SCAN then relaxed its atoms and its period. A real interface has many local structures, and this is only one.", "method": "XPS binding energies by ΔSCF in VASP 6.6.1, with plane waves to 420 eV and PAW potentials, in the screened hybrid HSE06, the meta-GGA r²SCAN and the GGA PBEsol, each self-consistent. A binding energy is the total energy with one core electron taken from one atom, less the ground state's, with the atoms held. The valence electrons relax about the hole. The hole is spherical and has no spin, and the other core electrons are frozen, so there are no multiplets, spin–orbit splittings, satellites or widths. The structures were relaxed beforehand in our DFT code's HSE06. The runs have the one k-point (¼, ¼, ¼). The electron leaves the cell, and the hole's periodic images are removed by this study's own solution of Komsa and Pasquarello's model, with the layers' calculated optical permittivities. That leaves a lone hole at its nearest interface, with the thick layer on each side going on for ever, and with any layer of under 8.5 Å between them as it is. No layer has free carriers. The defect has the lowest form that a search found near its site, from starts that were built by rule or proposed by learned potentials. It's named as it was built, and its bonds show what it became. Only a few of the added and near atoms have a hole. Most near ones were picked for a bond to an added atom or for the largest change of their potential in our DFT code, so they aren't typical. Each charge has the spin that a search for lower electronic states found in our DFT code, and keeps it with the hole. Of the charges that stayed at the defect, those given are up to three that HSE06 has lowest as the Fermi level crosses the gap of Si, with the one at its top, and the neutral one of a bare O vacancy. None under −4 was tried, and those over +4 only for some impurities and added protons. The defect's own images are removed by that model too, with static permittivities, and its cell is lined up with the clean stack at the far atoms. The PAW files are H, O and Si_GW. VASP's warning from BRMIX comes once, as a charged cell's run starts from neutral atoms' densities, and is harmless there. Where mixing didn't settle, a run went on by direct minimisation, and any error from FEXCP is that first try's.", "known_errors": "Against measurements, this study's HSE06 values (r²SCAN's at metals) were off on average by 0.32 eV (28.4%) in 55 shifts of atoms at interfaces or defects (with the right sign in 50 of the 51 of 0.3 eV or more), 0.33 eV (12.1%) in 16 shifts between layers (with the right sign in 16 of the 16 of 0.3 eV or more) and 0.42 eV (42% of a typical shift of 1 eV) in 38 lines counted from another element's or from a metal's Fermi level. Our marks are 25% with nine right signs in ten for each of the first two groups, and 0.5 eV for the third. By those, the first misses. Without GeO₂'s values, whose miss led us to change Ge's PAW file, the first group was 0.29 eV (26.6%) off, and the first misses. 49 more measured values have no calculated one. A measured peak's assignment to a bonding is itself often inferred, and some were measured on another shell, as Ga's and Ge's 3d. Of the shifts in the first two groups, Si's 36 were 0.20 eV (10.8%) off; O's 12 were 0.50 eV (32.1%) off. As a test of the frozen core, HSE06's shifts between gas molecules were set against all-electron ΔSCF in PySCF: Si 2p was, on average over 5 shifts, 0.26 eV (12%) too large; O 1s was, on average over 15 shifts, 0.02 eV (1%) off. In r²SCAN, a cell of twice the area moved six shifts in three clean stacks by up to 0.04 eV (4% of a shift of 1 eV), and a 4 × 4 mesh of k-points by up to 0.01. A shift between two layers includes this model's interface dipole. Its error can only be judged from the band offsets, which have the functional's own error too. In our DFT code's HSE06 its barrier for holes from Si into amorphous SiO₂, as a mean over its interfaces, is 0.91 eV (20%) under the median of 4 laboratories' measurements. Over this study's defects the size checks average 0.02, 0.03 and 0.07 eV at charges 0, ±1 and ±2 (about 9, 3 and 6% of the initial-state changes), though far-reaching forms have none. At ±3 and ±4, where few have one, the correction for the defect's images averages 0.4 eV (25%). No higher charge has one, so those are the least sure. ", "notes": ["A hole and its periodic images can pull an empty level under the filled ones, and the lowest state then has electrons in that level, which sudden photoemission need not put there. Where that happened or was likely, or the run didn't settle, the value is instead that of the state which direct minimisation reaches from the ground state's orbitals, with no empty bands, of which VASP warns. That is so in r²SCAN for Si112 in charge +1.", "No value is given where the hole pulls an empty level under the filled ones, and draws electrons into it, which sudden photoemission need not do. That is so in PBEsol for Si112 in charge +1."], "conventions": "A shift is positive where the binding energy is higher, and counts from a layer's mean line in the clean stack: Si 2p from that of the Si and O 1s from that of the amorphous SiO₂. A mean line is that of the layer's regular inner atoms, with their mean initial state and the mean screening of up to three of them. A shift's initial-state part is that of the core's Kohn–Sham level in the ground state, and its final-state part is the rest, which comes from how the hole is screened. Each binding energy is calculated as a difference from the same line in a gas, and put on an absolute scale by the measured Si 2p at 107.3 eV in SiH₄ (as given in Ozaki, arXiv:1607.05544, 2016) and O 1s at 539.9 eV in H₂O (as given in Huang, J. Chem. Theory Comput., 20, 7990, 2024). A shift uses no measured value. The valence edge of Si is its bulk's, at the layer's middle in the clean stack, in each functional's own bands, and a crystal's includes spin–orbit coupling. Its distance from this cell's last filled level is our DFT code's, with r²SCAN's for PBEsol. A measurement from the Fermi level is higher by that level's height over the edge. An IAO charge is an atom's charge in our DFT code's intrinsic atomic orbitals, in HSE06, without the hole. Atoms keep their numbers in the clean stack. A depth counts from the plane that divides two layers, which an interface's own atoms can lie on either side of. Both interfaces are Si(110) under SiO₂. Added atoms follow the last. A change is an atom's binding energy with the defect, less its own in the clean stack. Places in Å count from the defect's centre, with z across the layers. A size check is what a cell of twice the area, relaxed again, would add to a line's initial-state part, going by the potential at that atom in our DFT code's HSE06. The values don't include it.", "mean_lines_of_the_clean_stack": [{"line": "Si 2p", "layer": "Si", "inner_atoms": 72, "of_which_a_hole_counts_in_the_mean": 1, "shift_eV": "the zero", "Si 2p binding energy from the valence edge of Si, eV": {"HSE06": 99.14, "r²SCAN": 99.28, "PBEsol": 99.59}, "standard_deviation_of_their_initial_state_shifts_in_PBEsol_eV": 0.04, "slope_of_the_layer's_initial_state_shifts_along_z_in_PBEsol_eV_per_nm": 0.02, "part of the line that is screening by the other layers, in the continuum model, eV": 0.02}, {"line": "Si 2p", "layer": "amorphous SiO₂", "inner_atoms": 17, "of_which_a_hole_counts_in_the_mean": 3, "shift_eV": {"HSE06": 3.9, "r²SCAN": 4.02, "PBEsol": 3.65}, "Si 2p binding energy from the valence edge of Si, eV": {"HSE06": 103.04, "r²SCAN": 103.3, "PBEsol": 103.24}, "standard_deviation_of_their_initial_state_shifts_in_PBEsol_eV": 0.13, "slope_of_the_layer's_initial_state_shifts_along_z_in_PBEsol_eV_per_nm": 0.04, "part of the line that is screening by the other layers, in the continuum model, eV": -0.26}, {"line": "O 1s", "layer": "amorphous SiO₂", "inner_atoms": 34, "of_which_a_hole_counts_in_the_mean": 3, "shift_eV": "the zero", "O 1s binding energy from the valence edge of Si, eV": {"HSE06": 532.06, "r²SCAN": 532.38, "PBEsol": 532.55}, "standard_deviation_of_their_initial_state_shifts_in_PBEsol_eV": 0.11, "slope_of_the_layer's_initial_state_shifts_along_z_in_PBEsol_eV_per_nm": 0.04, "part of the line that is screening by the other layers, in the continuum model, eV": -0.22}], "the_same_atoms_in_the_clean_stack": [{"atom": "Si112", "place": "1.0 Å into the Si from interface 1", "bonds_angstrom": {"O161": 1.65, "Si119": 2.347, "Si101": 2.377, "Si109": 2.386}, "iao_charge": 0.51, "Si 2p shift, eV": {"HSE06": 0.83, "r²SCAN": 0.83, "PBEsol": 0.74}, "parts_of_PBEsol's_shift_eV": {"initial_state": 0.37, "final_state": 0.37}}, {"atom": "O161", "place": "0.2 Å into the amorphous SiO₂ from interface 1", "bonds_angstrom": {"Si137": 1.621, "Si112": 1.65}, "bond_angles_degrees": [137], "iao_charge": -0.91, "O 1s shift, eV": {"HSE06": -1.09, "r²SCAN": -1.1, "PBEsol": -1.1}, "parts_of_PBEsol's_shift_eV": {"initial_state": -0.03, "final_state": -1.07}}], "with_the_defect": [{"charge": "+1", "net_spin_moment_mu_B": 0, "Fermi levels at which our DFT code's HSE06 has it lowest of the charges that stayed at the defect, in eV over the valence edge of Si where that layer comes nearest, in a gap of 1.13 eV": [0.0, 0.93], "place": "1.3 Å into the Si from interface 1", "new_bonds_angstrom": {"Si112–H232": 1.6, "Si119–H232": 1.6}, "broken_bonds_angstrom": {"Si112–Si119": 3.0}, "atoms_with_a_hole": [{"atom": "Si112", "which": "bonded to the added H", "place": "1.0 Å into the Si from interface 1", "bonds_angstrom": {"H232": 1.598, "O161": 1.609, "Si101": 2.342, "Si109": 2.377}, "iao_charge": 0.76, "Si 2p shift, eV": {"HSE06": 2.21, "r²SCAN": 2.1}, "change_eV": {"HSE06": 1.38, "r²SCAN": 1.26}, "size_check_eV": -0.01}, {"atom": "O161", "which": "2.5 Å from the defect's centre", "place": "0.2 Å into the amorphous SiO₂ from interface 1", "bonds_angstrom": {"Si112": 1.609, "Si137": 1.633}, "bond_angles_degrees": [150], "iao_charge": -0.89, "O 1s shift, eV": {"HSE06": -0.07, "r²SCAN": -0.12, "PBEsol": -0.24}, "parts_of_PBEsol's_shift_eV": {"initial_state": 0.84, "final_state": -1.08}, "change_eV": {"HSE06": 1.02, "r²SCAN": 0.98, "PBEsol": 0.86}, "parts_of_PBEsol's_change_eV": {"initial_state": 0.87, "final_state": -0.01}, "size_check_eV": -0.01}], "near_atoms_angstrom": {"H232": [0.0, 0.0, 0.0], "Si112": [-1.29, -0.89, 0.28], "Si119": [0.49, 1.52, 0.18], "O161": [-1.97, -0.11, 1.52], "O186": [1.18, 1.48, 1.65], "Si97": [1.71, 1.21, -1.73], "Si109": [0.13, -2.79, 0.41], "Si101": [-2.61, -0.77, -1.65], "Si117": [-1.28, 3.03, 0.18], "Si100": [1.49, -2.65, -1.52], "Si99": [2.95, -0.78, -1.53], "O197": [1.02, -2.89, 1.78], "Si137": [-2.72, 1.21, 2.11], "O205": [-2.13, 2.59, 1.52], "Si85": [0.14, 1.19, -3.49], "Si89": [-1.19, -0.76, -3.51], "H121": [3.39, -0.76, 1.6]}, "PBEsol's initial-state changes of the near atoms' lines, with no hole, eV": {"Si112 2p": 1.16, "Si119 2p": 1.15, "O161 1s": 0.87, "O186 1s": 0.78, "Si97 2p": 0.46, "Si109 2p": 0.49, "Si101 2p": 0.44, "Si117 2p": 0.55, "Si100 2p": 0.41, "Si99 2p": 0.4, "O197 1s": 0.47, "Si137 2p": 0.55, "O205 1s": 0.55, "Si85 2p": 0.37, "Si89 2p": 0.4}}, {"charge": "−1", "net_spin_moment_mu_B": 0, "Fermi levels at which our DFT code's HSE06 has it lowest of the charges that stayed at the defect, in eV over the valence edge of Si where that layer comes nearest, in a gap of 1.13 eV": [0.93, 1.13], "place": "2.6 Å into the Si from interface 1", "new_bonds_angstrom": {"Si112–H232": 1.72}, "atoms_with_a_hole": [{"atom": "Si112", "which": "bonded to the added H", "place": "1.2 Å into the Si from interface 1", "bonds_angstrom": {"O161": 1.72, "H232": 1.725, "Si119": 2.32, "Si109": 2.348, "Si101": 2.357}, "iao_charge": 0.42, "Si 2p shift, eV": {"HSE06": -0.24, "r²SCAN": -0.2, "PBEsol": -0.19}, "parts_of_PBEsol's_shift_eV": {"initial_state": -0.47, "final_state": 0.28}, "change_eV": {"HSE06": -1.07, "r²SCAN": -1.04, "PBEsol": -0.93}, "parts_of_PBEsol's_change_eV": {"initial_state": -0.84, "final_state": -0.09}, "size_check_eV": -0.01}, {"atom": "O161", "which": "3.4 Å from the defect's centre", "place": "0.1 Å into the amorphous SiO₂ from interface 1", "bonds_angstrom": {"Si137": 1.602, "Si112": 1.72}, "bond_angles_degrees": [138], "iao_charge": -0.95, "O 1s shift, eV": {"HSE06": -2.31, "r²SCAN": -2.27, "PBEsol": -2.15}, "parts_of_PBEsol's_shift_eV": {"initial_state": -0.93, "final_state": -1.22}, "change_eV": {"HSE06": -1.22, "r²SCAN": -1.17, "PBEsol": -1.05}, "parts_of_PBEsol's_change_eV": {"initial_state": -0.9, "final_state": -0.15}, "size_check_eV": -0.03}], "near_atoms_angstrom": {"H232": [0.0, 0.0, 0.0], "Si112": [-0.94, 0.21, 1.43], "Si100": [1.53, -1.83, -0.18], "Si89": [-1.18, 0.06, -2.15], "Si109": [0.18, -1.83, 1.73], "Si101": [-2.56, 0.08, -0.27], "Si97": [1.67, 1.98, -0.34], "Si119": [0.41, 2.09, 1.57], "Si91": [0.18, -1.86, -2.11], "Si85": [0.17, 1.99, -2.15], "Si99": [2.97, 0.03, -0.24], "O161": [-1.99, 0.64, 2.72], "O197": [1.03, -2.07, 3.13], "O186": [1.22, 2.26, 3.02], "Si118": [-1.25, -3.68, 1.63], "Si117": [-1.16, 3.82, 1.49], "Si102": [-3.94, -1.83, -0.26]}, "PBEsol's initial-state changes of the near atoms' lines, with no hole, eV": {"Si112 2p": -0.84, "Si100 2p": -0.43, "Si89 2p": -0.37, "Si109 2p": -0.54, "Si101 2p": -0.57, "Si97 2p": -0.4, "Si119 2p": -0.53, "Si91 2p": -0.32, "Si85 2p": -0.3, "Si99 2p": -0.31, "O161 1s": -0.9, "O197 1s": -0.36, "O186 1s": -0.37, "Si118 2p": -0.34, "Si117 2p": -0.35, "Si102 2p": -0.29}}], "agreement_of_the_functionals_on_the_changes": {"margin": 0.1, "all methods": {"on_each_atom's_sign": {"agree": 4, "disagree": 0}, "on_each_pair's_order": {"agree": 6, "disagree": 0}}, "r²SCAN against HSE06": {"on_each_atom's_sign": {"agree": 4, "disagree": 0}, "on_each_pair's_order": {"agree": 6, "disagree": 0}, "mean_difference": -0.02, "mean_absolute_difference_as_percent_of_the_mean_size": 5.1, "mean_absolute_difference_in_changes_between_atoms_as_percent_of_their_mean_size": 5.9}, "PBEsol against HSE06": {"on_each_atom's_sign": {"agree": 3, "disagree": 0}, "on_each_pair's_order": {"agree": 3, "disagree": 0}, "mean_difference": 0.05, "mean_absolute_difference_as_percent_of_the_mean_size": 14.2, "mean_absolute_difference_in_changes_between_atoms_as_percent_of_their_mean_size": 14.7}}, "median minutes for one hole on 32 CPUs, with each functional starting from the last one's orbitals": {"PBEsol": 2.9, "r²SCAN": 3.9, "HSE06": 13.1}, "run_times": ["single points of the ground state in VASP, in PBEsol, then r²SCAN, then HSE06, 3 runs (231 to 232 atoms): 1,434 to 2,632 s each on 32 vCPUs (AMD EPYC).", "single points with a core hole in VASP, in PBEsol, then r²SCAN, then HSE06, 13 runs (231 to 232 atoms): 803 to 2,051 s each on 32 vCPUs (AMD EPYC, Intel Xeon).", "single points with a core hole and no empty bands in VASP, from PBEsol's ground state, in PBEsol, then r²SCAN (232 atoms): 477 s on 32 vCPUs (Intel Xeon)."]}